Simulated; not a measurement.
{"material": "amorphous Al₅₆Hf₂₃La₁₆Sr₅ oxide", "family": "amorphous high-κ oxides", "design": {"base": "Al", "second": "La", "second_percent": 16, "third": "Sr", "third_percent": 5, "fourth": "Hf", "fourth_percent": 23, "nitrogen": 0}, "nominal_atomic_percent": {"Al": 21.62, "Hf": 8.88, "La": 6.18, "O": 61.39, "Sr": 1.93}, "method": "One cell of this glass, which learned potentials quenched from the melt and DFT then relaxed. One cell's values scatter about the glass's. Springs kept the hot anions from pairing. So fast a quench leaves more disorder than a real glass has, and the composition may really crystallise or unmix. VASP then calculated the cells in r²SCAN+rVV10 at one k-point, without spin. A cell counts as relaxed if no force is over 0.15 eV/Å. A learned potential proposes how the ions follow a strain or a field, and directions in which it slides are pinned. That can leave one cell's modulus a fifth too high. The moduli are Voigt's averages, an upper bound. Neighbours are counted within 1.32 times the cation's usual distance to its three nearest anions, and their means are over the cations. The mean bond length averages each kind of bond's median. The formation energy is from the elements' crystals and molecules, whose runs had their own cutoff and k-meshes, with no correction. The electrons' responses are plain r²SCAN's. The spectrum is of independent electrons on a finer mesh, with the empty bands raised by HSE06's shift. Tauc's line is fitted where α is 30,000 to 200,000 per cm, and no gap is given where it ends well below the cells' lowest transitions. The index is at 633 nm, from ε∞ in a finite field, with that spectrum's dispersion.", "check_against_measurements": {"summary": "Against measurements on dense films and bulk glasses of oxides and oxynitrides, this method's mean error, and its root-mean-square error in a change, were: density 1% low and 5% (45 cases); Young's modulus 18% low and 21% (29 cases); index 1% high and 3% (34 cases); dielectric constant κ 3% low and 37% (76 cases); Tauc gap 13% low and 23% (31 cases, and 1 with no value). Over amorphous materials of all sorts, they were 1% high and 2% for 50 bond lengths, and 1% high and 13% for 53 coordination numbers. No formation energy or thermal conductivity was compared.", "properties": {"density": {"bar": "met", "least_change_taken_as_resolved": "12%"}, "Young's modulus": {"bar": "missed, with an error in a change of 21% (23% among films), against a bar of 11% and 64% for predicting no change", "least_change_taken_as_resolved": "26%"}, "refractive index": {"bar": "missed, with an error in a change of 4.1% among films, against a bar of 3.5% and 19% for predicting no change", "least_change_taken_as_resolved": "7%"}, "dielectric constant κ": {"bar": "missed, with an error in a change of 37% (45% among films), against a bar of 15% and 90% for predicting no change", "least_change_taken_as_resolved": "57%"}, "Tauc gap": {"bar": "missed, with an error in a change of 23%, against a bar of 9% and 39% for predicting no change", "least_change_taken_as_resolved": "26%"}, "mean bond length": {"bar": "missed, with an error in a change of 2.7% among films, against a bar of 2% and 22% for predicting no change", "least_change_taken_as_resolved": "4%"}, "mean coordination number": {"bar": "missed, with an error in a change of 13% (15% among films), against a bar of 10% and 69% for predicting no change", "least_change_taken_as_resolved": "17%"}}}, "atoms_in_the_cell": {"Al": 22, "Hf": 9, "La": 6, "O": 62, "Sr": 2}, "density_g_per_cm3": 5.327, "youngs_modulus_gpa": 111.917, "mean_coordination": 5.282, "mean_bond_length_angstrom": 2.097, "formation_energy_ev_per_atom": -3.446, "static_dielectric_constant": 12.682, "refractive_index": 1.829, "tauc_gap_ev": 5.775, "bulk_modulus_gpa": 96.814, "shear_modulus_gpa": 42.804, "electronic_dielectric_constant": 3.275, "hse06_gap_between_levels_at_gamma_ev": 5.299, "failures": [], "structure_from_the_learned_potential": {"cubic_cell_side_angstrom": 10.956, "positions_angstrom": {"Al": [[6.892, 2.077, 0.103], [1.288, 10.515, 0.103], [8.136, 9.897, 3.61], [10.17, 6.926, 1.231], [1.303, 0.87, 5.744], [9.673, 10.469, 7.416], [8.1, 1.664, 2.788], [2.884, 0.77, 8.64], [2.408, 5.87, 7.636], [9.097, 0.52, 10.497], [10.917, 1.797, 8.265], [7.24, 4.712, 9.59], [2.217, 3.451, 2.48], [2.546, 8.623, 8.785], [6.743, 9.562, 6.36], [10.213, 4.124, 2.337], [6.632, 3.604, 4.664], [3.869, 10.225, 6.266], [0.663, 4.4, 4.996], [0.602, 2.337, 0.455], [5.24, 7.062, 10.248], [1.845, 0.724, 2.833]], "Hf": [[9.663, 2.182, 5.209], [5.201, 8.672, 3.676], [0.006, 4.687, 9.689], [5.071, 5.824, 2.621], [10.729, 7.199, 6.876], [4.761, 1.257, 4.144], [7.597, 8.704, 1.172], [8.767, 4.592, 7.11], [5.735, 6.347, 6.558]], "La": [[1.62, 8.543, 3.754], [8.111, 8.063, 9.027], [2.327, 6.814, 0.549], [3.221, 3.223, 6.583], [4.086, 3.481, 10.494], [6.638, 1.685, 7.641]], "O": [[6.059, 8.525, 10.743], [1.568, 9.031, 10.169], [10.152, 8.855, 7.781], [3.705, 8.86, 5.243], [6.421, 7.455, 2.432], [8.436, 9.869, 10.661], [6.983, 3.887, 8.049], [3.491, 4.67, 2.728], [5.252, 6.766, 4.696], [6.409, 6.236, 9.215], [3.17, 1.986, 3.179], [4.144, 1.995, 8.388], [7.813, 2.659, 5.715], [9.249, 2.928, 3.266], [8.721, 6.682, 6.975], [5.535, 10.837, 6.038], [1.779, 7.525, 7.615], [2.139, 4.981, 9.133], [7.715, 1.442, 9.635], [3.257, 10.078, 7.95], [3.183, 0.834, 5.719], [7.207, 8.971, 4.805], [0.9, 2.031, 2.216], [10.819, 5.376, 7.758], [3.763, 7.748, 2.559], [10.5, 0.46, 6.177], [4.691, 5.894, 0.522], [1.844, 5.128, 6.056], [0.843, 4.399, 3.243], [1.262, 10.863, 4.261], [0.21, 6.243, 10.832], [7.084, 5.076, 5.786], [10.817, 0.63, 0.25], [2.034, 10.361, 1.701], [6.584, 3.796, 10.878], [2.156, 3.464, 0.683], [10.386, 3.669, 0.647], [4.358, 10.504, 3.28], [9.025, 8.719, 2.688], [3.724, 7.597, 9.56], [9.798, 2.754, 7.316], [9.579, 5.723, 2.333], [6.484, 2.023, 3.446], [8.767, 0.524, 3.998], [5.138, 2.908, 5.455], [4.124, 5.468, 7.283], [5.234, 1.601, 0.313], [8.943, 4.908, 9.276], [6.498, 4.668, 3.273], [8.186, 1.387, 1.094], [1.544, 1.291, 7.569], [7.934, 10.418, 7.269], [9.891, 4.432, 5.319], [0.9, 2.591, 5.296], [6.735, 10.074, 2.486], [0.684, 7.696, 1.89], [8.739, 7.318, 0.246], [10.01, 0.434, 8.847], [10.901, 7.45, 4.993], [2.517, 0.63, 10.306], [0.559, 2.713, 9.599], [6.167, 8.194, 7.265]], "Sr": [[4.465, 10.419, 0.773], [8.363, 6.594, 4.112]]}}, "structure_relaxed_by_dft": {"cubic_cell_side_angstrom": 10.94, "positions_angstrom": {"Al": [[6.887, 2.078, 0.108], [1.272, 10.501, 0.116], [8.15, 9.868, 3.592], [10.144, 6.935, 1.244], [1.307, 0.879, 5.739], [9.661, 10.454, 7.411], [8.092, 1.649, 2.786], [2.877, 0.78, 8.635], [2.4, 5.878, 7.612], [9.082, 0.522, 10.484], [10.9, 1.795, 8.252], [7.236, 4.712, 9.58], [2.204, 3.454, 2.478], [2.521, 8.616, 8.78], [6.737, 9.556, 6.342], [10.175, 4.124, 2.33], [6.627, 3.58, 4.665], [3.862, 10.208, 6.263], [0.648, 4.412, 4.979], [0.591, 2.332, 0.457], [5.225, 7.043, 10.212], [1.871, 0.725, 2.841]], "Hf": [[9.659, 2.171, 5.195], [5.195, 8.654, 3.677], [0.017, 4.676, 9.681], [5.076, 5.81, 2.624], [10.697, 7.18, 6.857], [4.763, 1.245, 4.155], [7.578, 8.679, 1.163], [8.757, 4.571, 7.097], [5.763, 6.33, 6.574]], "La": [[1.616, 8.532, 3.74], [8.103, 8.063, 9.011], [2.327, 6.77, 0.564], [3.211, 3.237, 6.569], [4.077, 3.457, 10.506], [6.627, 1.684, 7.638]], "O": [[6.048, 8.499, 10.714], [1.539, 9.026, 10.156], [10.137, 8.838, 7.767], [3.72, 8.845, 5.235], [6.412, 7.438, 2.423], [8.405, 9.856, 10.632], [6.966, 3.887, 8.042], [3.464, 4.688, 2.715], [5.272, 6.746, 4.697], [6.386, 6.224, 9.162], [3.177, 2.0, 3.19], [4.142, 1.999, 8.383], [7.81, 2.646, 5.719], [9.239, 2.915, 3.26], [8.684, 6.674, 6.95], [5.527, 10.829, 6.022], [1.762, 7.529, 7.597], [2.126, 4.972, 9.103], [7.719, 1.458, 9.619], [3.24, 10.07, 7.945], [3.183, 0.833, 5.712], [7.205, 8.961, 4.791], [0.928, 2.028, 2.203], [10.801, 5.371, 7.743], [3.762, 7.732, 2.554], [10.493, 0.454, 6.175], [4.701, 5.879, 0.512], [1.833, 5.136, 6.037], [0.826, 4.396, 3.229], [1.269, 10.85, 4.264], [0.204, 6.215, 10.85], [7.078, 5.045, 5.77], [10.786, 0.626, 0.271], [2.042, 10.346, 1.705], [6.574, 3.794, 10.865], [2.129, 3.513, 0.674], [10.351, 3.658, 0.646], [4.358, 10.486, 3.268], [9.029, 8.68, 2.665], [3.699, 7.59, 9.561], [9.795, 2.75, 7.297], [9.548, 5.722, 2.334], [6.489, 2.012, 3.457], [8.774, 0.514, 3.992], [5.137, 2.895, 5.459], [4.116, 5.481, 7.253], [5.232, 1.58, 0.297], [8.935, 4.908, 9.259], [6.492, 4.642, 3.268], [8.18, 1.381, 1.091], [1.544, 1.302, 7.556], [7.922, 10.406, 7.265], [9.865, 4.433, 5.301], [0.895, 2.596, 5.277], [6.749, 10.063, 2.474], [0.686, 7.692, 1.887], [8.719, 7.294, 0.233], [9.998, 0.432, 8.84], [10.895, 7.415, 4.971], [2.493, 0.648, 10.302], [0.546, 2.7, 9.593], [6.146, 8.198, 7.249]], "Sr": [[4.445, 10.376, 0.757], [8.343, 6.575, 4.121]]}}, "run_times": ["melt and quench on the learned potential PET-MAD-S 1.6 (with VASP's single points, to correct its pressure), 6 runs (101 atoms): 3,720 to 7,248 s each on 4 vCPUs (AMD EPYC, Intel Xeon).", "r²SCAN+rVV10 relaxation in VASP, 6 runs (101 atoms): 330 to 2,054 s each on 16 vCPUs (AMD EPYC).", "r²SCAN response to a field in VASP, 4 runs (101 atoms): 1,421 to 3,615 s each on 16 vCPUs (AMD EPYC).", "r²SCAN+rVV10 force constants in VASP, 4 runs (101 atoms): 1,158 to 1,304 s each on 16 vCPUs (AMD EPYC).", "r²SCAN+rVV10 elastic constants in VASP, 6 runs (101 atoms): 922 to 1,408 s each on 16 vCPUs (AMD EPYC, Intel Xeon).", "HSE06 levels in VASP, 4 runs (101 atoms): 208 to 315 s each on 16 vCPUs (AMD EPYC).", "r²SCAN optical spectrum in VASP, 4 runs (101 atoms): 834 to 1,377 s each on 16 vCPUs (AMD EPYC)."]}